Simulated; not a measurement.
{"formula": "TlCl", "space_group": "Pm-3m", "property": "an insulator's quasiparticle gap, as photoemission measures it", "method": {"name": "G₀W₀, starting from the crystal as relaxed in r²SCAN+rVV10", "program": "dft", "settings": {"start": "PBE"}, "as_run": ["G₀W₀ from PBE, by the DFT code, on the structure that r²SCAN+rVV10 relaxed in the DFT code, with the screening's full dependence on frequency and without spin–orbit coupling or phonons."], "by_quantity": ["band gap, least direct gap: G₀W₀ from PBE"], "in_general": "One step of many-body perturbation theory corrects a starting functional's band edges for screened exchange and correlation. Excitons, phonons and spin–orbit coupling, which usually lower absorption edges, are left out. Started from r²SCAN it averaged 0.1 eV above 24 simple solids' measured gaps, and started from HSE06 0.3, scattering by 0.2. From r²SCAN, shallow filled d levels left gaps too narrow, by 1.4 eV in CuCl and 0.5 in ZnO, probably partly because our basis is incomplete. The DFT code calculates the quasiparticle levels. Our own scripts extrapolate them in plane waves and k-points, interpolate the corrections onto the crystal's denser bands, and for heavy atoms may estimate spin–orbit coupling from its effect in r²SCAN.", "caveats": ["One step of GW depends on its start. From PBE it usually leaves gaps too narrow, most with shallow filled d levels, or where it more than doubles PBE's gap."]}, "notes": ["G₀W₀ from PBE, by the DFT code, on the structure that r²SCAN+rVV10 relaxed in the DFT code, with the screening's full dependence on frequency and without spin–orbit coupling or phonons."], "values": {"band_gap_by_G₀W₀_from_PBE_in_eV": 3.32, "least_direct_gap_by_G₀W₀_from_PBE_in_eV": 3.32, "excess_of_the_least_direct_gap_over_the_band_gap_by_G₀W₀_from_PBE_in_eV": 0}, "structure": {"cell": {"a": 3.794}, "sites": [["Tl", "1a", 0, 0, 0], ["Cl", "1b", 0.5, 0.5, 0.5]], "relaxed_in": "r²SCAN+rVV10", "starting_structure": "a measured one from the Crystallography Open Database"}, "notes_on_the_results": {"notes": ["Band gap by G₀W₀: 3.32 eV, direct, at X.", "In PBE, G₀W₀'s two edge states lie 1.99 eV apart. With bare exact exchange in place of PBE's exchange and correlation they would lie 7.9 eV apart, so screening takes back 4.6 eV. The quasiparticles' weights Z are 0.77 at the top and 0.82 at the bottom.", "Convergence: 256 k-points, with the screening and the empty bands cut off at 100 eV, give an unconverged 3.00 eV. Extrapolating the mesh, from 128 and 256 points, changes that by +0.01 eV. Extrapolating the basis, by runs with harder PAW files and cutoffs of up to 600 eV on a coarser mesh, changes it by +0.32 eV. The numerical error is about ±0.06 eV, mostly from the basis.", "Spin–orbit coupling narrows r²SCAN's gap by 0.62 eV."], "on_the_method": {"caveats": ["The numerical error is about ±0.06 eV, mostly from the basis."], "uncertainty_of_the_calculation": {"band gap": "0.06 eV"}}}, "run_times": {"this_calculation": ["G₀W₀@PBE quasiparticle energies with their ground state, 7 runs (2 atoms): from 4 s (2×2×2 k-mesh, 134 bands, 100 eV screening cutoff) to 17 min (2×2×2 k-mesh, 1,836 bands, 600 eV screening cutoff) on 4 vCPUs (AMD EPYC), summing to 25 min.", "r²SCAN+rVV10 single point with band energies (2 atoms, 256 k-points, bands at 19 k-points): 3 s on 4 vCPUs (AMD EPYC).", "r²SCAN single point, 2 runs (2 atoms): 1 s (256 k-points) and 1 s (686 k-points) on 4 vCPUs (Intel Xeon).", "r²SCAN single point with band energies, 2 runs (2 atoms, 256 k-points): 1 s (bands at 74 k-points) and 1 s (bands at 16 k-points) on 4 vCPUs (Intel Xeon).", "r²SCAN+SOC single point with band energies (2 atoms, 256 k-points, with a search for the band edges over many further k-points): 8 s on 4 vCPUs (Intel Xeon).", "Together these used 1.7 vCPU-hours."]}}